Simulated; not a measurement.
{"material": "amorphous Al₀.₆Si₀.₄O₀.₆₈N₀.₆₈ on Si", "family": "amorphous insulators on silicon, germanium and other cubic channels", "design": {"channel": "Si", "host": "Al", "guest": "Si", "share": 0.4, "nitrogen": 0.5}, "what": "one cell of amorphous Al₀.₆Si₀.₄O₀.₆₈N₀.₆₈", "formula": "Al33N37O38Si22", "method": "Quenched from the melt with the learned potential PET-MAD, which also gave the vibrations, and relaxed with its cell in r²SCAN (our DFT code). The gap with vibrations is from one snapshot, so its difference from the gap at rest is noisy. A gap is at Γ. It passes over one filled level for every 20 anions, and up to as many empty ones that are spread over fewer than ten atoms. The optical permittivity is from r²SCAN in VASP.", "check_against_measurements": {"summary": "This method failed its check, against internal photoemission from one group on 12 channels and photoemission from seven groups on silicon. Between channels, a change in the insulator's conduction edge over the channel's valence edge was 0.68 eV off (root mean square), where 0.5 was allowed and predicting no change gives 0.70. A change of insulator was 0.69 eV off for electrons, against 0.64, and 0.87 for holes, against 0.92. Without silica, both were about twice as far off as predicting no change. Against internal photoemission, the conduction edges of insulators other than silica lay 0.5 eV too low on silicon, on average, and 0.5 eV too high on germanium. Barriers for holes were 0.7 eV too high on average, and Al₂O₃'s and HfO₂'s on silicon 0.9 to 2.3 eV too high. Nine of the alloy channels weren't compared, SiGe among them. The channel's gap, which the barrier for electrons subtracts, is unchecked, as are the density, the permittivity and the bonds.", "properties": {}}, "caveats": ["By our own rule, a cell is partly crystallised if its cations' strongest Bragg peak is over half a perfect crystal's. Glassy ones have 0.15 to 0.4 of it, and some lie between.", "The hybrid's gaps of these glasses can miss those of real films by about 2 eV either way. Silica's is 9.9 eV against a measured 8.9 (Afanas'ev and Stesmans, 2000)."], "quench_ps": 14.1, "partly_crystallised": false, "density_g_cm3": 2.571, "optical_permittivity_zz": 2.976, "gap_ev": {"r2scan": 3.469, "hse06": 4.335, "dielectric_dependent_pbe0": 5.814, "dielectric_dependent_pbe0_with_vibrations": 5.612}, "cations": {"Al": {"anions_around": 4.0, "median_bond_angstrom": 1.844}, "Si": {"anions_around": 3.909, "median_bond_angstrom": 1.698}}, "largest_force_left_ev_angstrom": 0.046, "structure_from_learned_potential": {"lattice_angstrom": [[11.946, 0.0, 0.0], [0.0, 11.946, 0.0], [0.0, 0.0, 11.946]], "sites_fractional": [["O", 0.9297, 0.5913, 0.5698], ["O", 0.1391, 0.4437, 0.2483], ["N", 0.3671, 0.7889, 0.9277], ["O", 0.2758, 0.5589, 0.6207], ["Al", 0.4882, 0.8437, 0.6444], ["N", 0.1944, 0.8794, 0.7226], ["N", 0.3561, 0.1129, 0.4132], ["Si", 0.9093, 0.761, 0.124], ["O", 0.7665, 0.9906, 0.9882], ["Al", 0.0547, 0.939, 0.0122], ["Si", 0.1484, 0.4001, 0.1226], ["Si", 0.0838, 0.881, 0.2594], ["Si", 0.993, 0.3826, 0.768], ["Al", 0.7302, 0.3266, 0.4638], ["Al", 0.2953, 0.8925, 0.8441], ["Al", 0.599, 0.2268, 0.6213], ["N", 0.8028, 0.7123, 0.7735], ["N", 0.2876, 0.3964, 0.0876], ["Al", 0.2947, 0.6647, 0.5048], ["Al", 0.7487, 0.7126, 0.2673], ["N", 0.4564, 0.9307, 0.7807], ["N", 0.0175, 0.8537, 0.1374], ["O", 0.6686, 0.5327, 0.8553], ["N", 0.7034, 0.0565, 0.1851], ["Al", 0.0164, 0.0761, 0.3749], ["Si", 0.2711, 0.6834, 0.3004], ["O", 0.6161, 0.5725, 0.4187], ["Si", 0.8074, 0.137, 0.4904], ["N", 0.9111, 0.6984, 0.9962], ["O", 0.7886, 0.8279, 0.1613], ["O", 0.8428, 0.4172, 0.4674], ["Al", 0.0822, 0.9772, 0.7968], ["O", 0.704, 0.6585, 0.01], ["O", 0.5782, 0.8489, 0.0439], ["Si", 0.9711, 0.1772, 0.1364], ["Al", 0.2524, 0.2246, 0.4798], ["O", 0.7979, 0.0147, 0.4186], ["Si", 0.6986, 0.6714, 0.8671], ["N", 0.5353, 0.2041, 0.7661], ["N", 0.5239, 0.1055, 0.5799], ["Al", 0.9564, 0.3818, 0.0272], ["Al", 0.1909, 0.4121, 0.6211], ["O", 0.1133, 0.1326, 0.8344], ["O", 0.0172, 0.0851, 0.0366], ["N", 0.3884, 0.7014, 0.3833], ["O", 0.1619, 0.733, 0.5522], ["Al", 0.8179, 0.2226, 0.7406], ["O", 0.9491, 0.1455, 0.4998], ["Si", 0.6, 0.26, 0.8835], ["N", 0.0051, 0.9116, 0.3897], ["N", 0.8799, 0.4744, 0.7772], ["O", 0.214, 0.9495, 0.4956], ["Si", 0.7865, 0.1009, 0.2872], ["O", 0.1429, 0.1488, 0.4064], ["Si", 0.3645, 0.6503, 0.9257], ["O", 0.3946, 0.7234, 0.6324], ["O", 0.6054, 0.6918, 0.2263], ["Al", 0.42, 0.3082, 0.7797], ["N", 0.825, 0.4627, 0.0066], ["N", 0.4931, 0.3593, 0.9156], ["Al", 0.1239, 0.5481, 0.8771], ["Al", 0.5219, 0.5085, 0.9064], ["Si", 0.6128, 0.5151, 0.5389], ["O", 0.8497, 0.8565, 0.5956], ["O", 0.7842, 0.7733, 0.3881], ["N", 0.2978, 0.2557, 0.8509], ["O", 0.6185, 0.178, 0.9875], ["Al", 0.3458, 0.324, 0.9746], ["Al", 0.3711, 0.5222, 0.1405], ["O", 0.1518, 0.0019, 0.252], ["N", 0.0818, 0.4289, 0.5001], ["Al", 0.4571, 0.0725, 0.7196], ["Si", 0.0368, 0.1785, 0.6166], ["N", 0.7224, 0.3143, 0.8329], ["O", 0.4608, 0.5048, 0.2514], ["N", 0.8586, 0.6351, 0.1897], ["Si", 0.7794, 0.4372, 0.8702], ["Si", 0.831, 0.5949, 0.0555], ["O", 0.9767, 0.3167, 0.8952], ["Al", 0.1831, 0.45, 0.3846], ["Al", 0.1396, 0.7397, 0.6966], ["Al", 0.2365, 0.0362, 0.3677], ["N", 0.1195, 0.4407, 0.7605], ["O", 0.1756, 0.9451, 0.9267], ["N", 0.8684, 0.1147, 0.8353], ["N", 0.9614, 0.9082, 0.8785], ["Si", 0.2202, 0.1849, 0.7574], ["O", 0.7471, 0.9282, 0.7806], ["N", 0.1713, 0.2441, 0.6246], ["N", 0.9287, 0.1141, 0.2557], ["Al", 0.8598, 0.875, 0.4496], ["Al", 0.8353, 0.5843, 0.68], ["O", 0.6305, 0.8129, 0.6335], ["Al", 0.9468, 0.7484, 0.8587], ["Si", 0.836, 0.9845, 0.8662], ["O", 0.0761, 0.477, 0.0196], ["N", 0.1764, 0.791, 0.3153], ["O", 0.2138, 0.5929, 0.3941], ["Si", 0.7524, 0.8302, 0.6853], ["N", 0.4662, 0.5969, 0.0246], ["Si", 0.4441, 0.0424, 0.4918], ["N", 0.2953, 0.3685, 0.4546], ["O", 0.3761, 0.3605, 0.6558], ["N", 0.9552, 0.2725, 0.685], ["O", 0.2847, 0.6369, 0.1763], ["O", 0.4367, 0.9133, 0.5229], ["N", 0.065, 0.6744, 0.8042], ["N", 0.0485, 0.293, 0.1172], ["N", 0.2979, 0.0774, 0.6974], ["Al", 0.4288, 0.3911, 0.5224], ["Al", 0.1266, 0.8331, 0.4534], ["Al", 0.5701, 0.6991, 0.083], ["N", 0.7498, 0.2012, 0.6011], ["Al", 0.5059, 0.8483, 0.9029], ["N", 0.4256, 0.5757, 0.8103], ["N", 0.5918, 0.3658, 0.5262], ["O", 0.5906, 0.7424, 0.8485], ["O", 0.4797, 0.5331, 0.5814], ["O", 0.247, 0.5902, 0.9386], ["N", 0.7525, 0.207, 0.377], ["N", 0.0691, 0.0401, 0.648], ["O", 0.7022, 0.5532, 0.6274], ["Al", 0.6959, 0.9252, 0.1046], ["Al", 0.9896, 0.1699, 0.908], ["O", 0.8562, 0.2178, 0.066], ["Si", 0.2028, 0.9901, 0.6296], ["Al", 0.7374, 0.1312, 0.0526], ["Si", 0.398, 0.5931, 0.6781], ["Al", 0.5073, 0.6186, 0.3273], ["Si", 0.9552, 0.4758, 0.5089]]}, "structure_after_r2scan": {"lattice_angstrom": [[11.755, -0.113, 0.138], [-0.113, 12.265, -0.087], [0.138, -0.087, 11.805]], "sites_fractional": [["O", 0.9396, 0.5827, 0.5664], ["O", 0.1467, 0.4319, 0.253], ["N", 0.3549, 0.7768, 0.9255], ["O", 0.2803, 0.5451, 0.6164], ["Al", 0.4837, 0.838, 0.6436], ["N", 0.1864, 0.8854, 0.7263], ["N", 0.3664, 0.1064, 0.4254], ["Si", 0.8974, 0.7655, 0.1301], ["O", 0.7456, 0.0068, 0.9853], ["Al", 0.0471, 0.9435, 0.0216], ["Si", 0.1473, 0.3983, 0.1218], ["Si", 0.0848, 0.8776, 0.263], ["Si", 0.9866, 0.3833, 0.7717], ["Al", 0.7397, 0.3506, 0.4066], ["Al", 0.2857, 0.8843, 0.8513], ["Al", 0.5956, 0.2001, 0.6396], ["N", 0.8043, 0.7116, 0.7733], ["N", 0.2877, 0.3968, 0.0806], ["Al", 0.289, 0.6598, 0.5068], ["Al", 0.723, 0.6961, 0.2981], ["N", 0.4442, 0.9188, 0.7845], ["N", 0.0124, 0.8556, 0.1435], ["O", 0.6692, 0.5318, 0.851], ["N", 0.6989, 0.0535, 0.1959], ["Al", 0.0181, 0.0772, 0.3817], ["Si", 0.2564, 0.6776, 0.3013], ["O", 0.6245, 0.6252, 0.4073], ["Si", 0.8054, 0.1508, 0.4976], ["N", 0.9154, 0.6915, 0.0053], ["O", 0.7855, 0.8392, 0.1336], ["O", 0.8615, 0.4299, 0.4225], ["Al", 0.0778, 0.9843, 0.8041], ["O", 0.7009, 0.6569, 0.0082], ["O", 0.5671, 0.8502, 0.0414], ["Si", 0.9691, 0.1784, 0.1411], ["Al", 0.2637, 0.2213, 0.4792], ["O", 0.7975, 0.0257, 0.4275], ["Si", 0.6972, 0.6685, 0.866], ["N", 0.5377, 0.1794, 0.7921], ["N", 0.5362, 0.074, 0.5957], ["Al", 0.9473, 0.3803, 0.0359], ["Al", 0.1785, 0.4142, 0.6236], ["O", 0.1231, 0.1421, 0.8414], ["O", 0.0138, 0.0888, 0.0389], ["N", 0.3744, 0.7074, 0.382], ["O", 0.1608, 0.7326, 0.5568], ["Al", 0.8174, 0.2196, 0.7507], ["O", 0.9514, 0.1522, 0.504], ["Si", 0.5979, 0.2576, 0.8997], ["N", 0.0079, 0.9194, 0.3948], ["N", 0.8751, 0.4738, 0.7779], ["O", 0.2125, 0.9474, 0.4985], ["Si", 0.7874, 0.0969, 0.2949], ["O", 0.1522, 0.1436, 0.403], ["Si", 0.3611, 0.6422, 0.9222], ["O", 0.3928, 0.7144, 0.6302], ["O", 0.5908, 0.704, 0.2213], ["Al", 0.4433, 0.2982, 0.766], ["N", 0.8181, 0.4649, 0.0146], ["N", 0.4953, 0.3619, 0.9061], ["Al", 0.1147, 0.5506, 0.8799], ["Al", 0.5221, 0.5077, 0.9016], ["Si", 0.6252, 0.5359, 0.5101], ["O", 0.8511, 0.8525, 0.5943], ["O", 0.7787, 0.8013, 0.3718], ["N", 0.3007, 0.2819, 0.8191], ["O", 0.6096, 0.1985, 0.0179], ["Al", 0.3387, 0.3454, 0.9507], ["Al", 0.3676, 0.522, 0.1392], ["O", 0.1744, 0.9831, 0.2514], ["N", 0.0878, 0.4196, 0.4972], ["Al", 0.4564, 0.0578, 0.7343], ["Si", 0.0371, 0.1816, 0.6201], ["N", 0.7223, 0.3112, 0.8444], ["O", 0.455, 0.5136, 0.255], ["N", 0.8369, 0.645, 0.1993], ["Si", 0.7755, 0.4362, 0.8761], ["Si", 0.8253, 0.5966, 0.0634], ["O", 0.9675, 0.3182, 0.8996], ["Al", 0.2001, 0.4402, 0.3867], ["Al", 0.137, 0.7464, 0.7018], ["Al", 0.2452, 0.0324, 0.3705], ["N", 0.1132, 0.4443, 0.7639], ["O", 0.1718, 0.9494, 0.9334], ["N", 0.8758, 0.112, 0.8368], ["N", 0.9541, 0.9093, 0.8884], ["Si", 0.2237, 0.189, 0.7483], ["O", 0.7466, 0.9246, 0.7831], ["N", 0.174, 0.2464, 0.6205], ["N", 0.9327, 0.1112, 0.2604], ["Al", 0.8572, 0.8872, 0.4497], ["Al", 0.8398, 0.5822, 0.6786], ["O", 0.6283, 0.8072, 0.6372], ["Al", 0.9457, 0.7502, 0.869], ["Si", 0.8309, 0.9878, 0.871], ["O", 0.0696, 0.4749, 0.0272], ["N", 0.1552, 0.7746, 0.3197], ["O", 0.21, 0.5835, 0.3976], ["Si", 0.7525, 0.8265, 0.6878], ["N", 0.4633, 0.5955, 0.0211], ["Si", 0.4469, 0.0304, 0.5038], ["N", 0.3143, 0.3619, 0.459], ["O", 0.491, 0.3107, 0.6244], ["N", 0.9552, 0.2731, 0.6896], ["O", 0.2753, 0.6298, 0.1762], ["O", 0.4303, 0.9027, 0.5229], ["N", 0.0654, 0.6775, 0.81], ["N", 0.0466, 0.2922, 0.1157], ["N", 0.3014, 0.08, 0.6951], ["Al", 0.4619, 0.3862, 0.4975], ["Al", 0.1226, 0.8319, 0.459], ["Al", 0.5668, 0.7035, 0.077], ["N", 0.7461, 0.1952, 0.6161], ["Al", 0.4972, 0.8393, 0.903], ["N", 0.427, 0.569, 0.8037], ["N", 0.6115, 0.4103, 0.4497], ["O", 0.5867, 0.7359, 0.8523], ["O", 0.4902, 0.53, 0.571], ["O", 0.2452, 0.5759, 0.9357], ["N", 0.757, 0.2101, 0.3783], ["N", 0.0698, 0.0481, 0.6546], ["O", 0.7122, 0.5626, 0.607], ["Al", 0.6858, 0.9297, 0.1039], ["Al", 0.9935, 0.1759, 0.9118], ["O", 0.8495, 0.2199, 0.081], ["Si", 0.2018, 0.9923, 0.6329], ["Al", 0.7266, 0.1358, 0.0678], ["Si", 0.4033, 0.5869, 0.67], ["Al", 0.4937, 0.6352, 0.3209], ["Si", 0.966, 0.4771, 0.4923]]}, "run_times": ["r²SCAN and HSE06 on the channel's crystal in our DFT code (8 atoms): 26 s on 16 vCPUs (Intel Xeon).", "melt, quench and vibrations of the glass with PET-MAD, 6 runs (130 atoms): 3,363 to 4,250 s each on 4 vCPUs (AMD EPYC).", "r²SCAN relaxation of the glass in our DFT code, 6 runs (130 atoms): 141 to 482 s each on 16 vCPUs (AMD EPYC, Intel Xeon).", "levels of the glass in our DFT code, once with HSE06 and twice with dielectric-dependent PBE0, 6 runs (130 atoms): 267 to 592 s each on 16 vCPUs (Intel Xeon).", "melt and quench of the insulator on the channel with PET-MAD, 10 runs (247 atoms): 721 to 1,587 s each on 16 vCPUs (AMD EPYC, Intel Xeon).", "r²SCAN relaxation of the stack in our DFT code, 10 runs (247 atoms): 88 to 281 s each on 16 vCPUs (AMD EPYC, Intel Xeon)."]}